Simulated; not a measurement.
{"formula": "LaAgF4", "space_group": "P4/mmm", "property": "Seebeck coefficient against doping and temperature", "of": {"carriers": "holes"}, "method": {"name": "Boltzmann equation at a constant relaxation time, on HSE06's bands with spin–orbit coupling, as our own script fitted them to its levels and r²SCAN's", "program": "The DFT code and BoltzTraP2 26.3.1", "known_error": "In our only tests with gaps over 1 eV in r²SCAN, on three oxides and TiCoSb, whose gaps reach 2.2 eV, it fell short of all 14 measured coefficients, typically by a third."}, "notes": ["BoltzTraP2 interpolated the bands from 82 k-points that symmetry leaves distinct, and misses further points near the edges by about 1 meV.", "Each mass is that of one parabolic band with as many holes and the same conductivity or Seebeck coefficient.", "The values without an axis are for grains of all orientations side by side.", "While one sign of carrier conducts, the coefficient depends on how the relaxation time changes with energy, and not on its length. The second set of values has scattering in proportion to the density of states, which in doped crystals missed measurements by more, nearly always falling short, and sometimes had the wrong sign.", "Doping only moves the Fermi level in the static crystal's bands, which is crude at 10²¹ per cm³. Phonon drag and polarons are left out, and whether the crystal can be so doped or so heated isn't calculated.", "The remaining notes are on the crystal's structure and ground state.", "r²SCAN puts Cu's and Ag's filled d levels too high, so such a compound's gap is typically 1 to 2 eV too narrow, and can close."], "caution": "Some of these results are doubtful; see the notes after them.", "structure": {"cell": {"a": 4.069, "c": 5.776}, "sites": [["Ag", "1a", 0, 0, 0], ["La", "1d", 0.5, 0.5, 0.5], ["F", "4i", 0, 0.5, 0.2694]], "relaxed_in": "r²SCAN", "starting_structure": "a calculated one, made by putting other elements into a structure from the Materials Project or the Crystallography Open Database and relaxing it with the learned potential PET-OMat"}, "values": {"net_doping_per_cm3": [1e+18, 1e+19, 1e+20, 1e+21], "seebeck_coefficient_microvolt_per_K": {"300 K": [811, 613, 415, 221], "600 K": [859, 661, 462, 263], "900 K": [883, 684, 486, 286]}, "seebeck_coefficient_with_scattering_by_density_of_states_microvolt_per_K": {"300 K": [764, 566, 369, 185], "600 K": [848, 650, 452, 256], "900 K": [878, 680, 481, 283]}, "seebeck_coefficient_by_axis_microvolt_per_K": {"a": {"300 K": [807, 609, 411, 219], "600 K": [858, 660, 462, 262], "900 K": [881, 682, 484, 284]}, "c": {"300 K": [857, 658, 459, 251], "600 K": [865, 667, 468, 266], "900 K": [900, 702, 503, 304]}}, "conductivity_over_relaxation_time_1e18_per_ohm_m_s": {"300 K": [0.0022, 0.022, 0.22, 2.1], "600 K": [0.0015, 0.015, 0.15, 1.5], "900 K": [0.0011, 0.011, 0.11, 1.1]}, "conductivity_over_relaxation_time_by_axis_1e18_per_ohm_m_s": {"a": {"300 K": [0.003, 0.03, 0.3, 2.8], "600 K": [0.0021, 0.021, 0.21, 2.0], "900 K": [0.0016, 0.016, 0.16, 1.5]}, "c": {"300 K": [0.0005, 0.005, 0.051, 0.54], "600 K": [0.00041, 0.0041, 0.041, 0.4], "900 K": [0.00032, 0.0032, 0.032, 0.31]}}, "fermi_level_below_the_valence_band_top_eV": {"300 K": [-0.19, -0.13, -0.07, 0.0], "600 K": [-0.43, -0.31, -0.19, -0.07], "900 K": [-0.68, -0.5, -0.32, -0.14]}, "conductivity_mass_in_electron_masses": {"300 K": [13, 13, 13, 14], "600 K": [18, 18, 18, 19], "900 K": [24, 25, 25, 25]}, "seebeck_mass_in_electron_masses": {"300 K": [12, 12, 12, 12], "600 K": [8.5, 8.5, 8.4, 8.1], "900 K": [6.8, 6.8, 6.8, 6.6]}, "highest_power_factor_over_relaxation_time_1e10_W_per_m_K2_s": {"300 K": 10, "600 K": 10, "900 K": 9.1}, "doping_at_that_power_factor_per_cm3": {"300 K": 1e+21, "600 K": 1e+21, "900 K": 1e+21}, "seebeck_coefficient_at_that_power_factor_microvolt_per_K": {"300 K": 221, "600 K": 263, "900 K": 286}, "gap_of_these_bands_eV": 4.68}, "ground_state": {"method": "r²SCAN", "program": "dft", "energy_above_hull_meV_per_atom": 58, "magnetic_order": "none"}, "notes_on_the_results": {"notes": ["The holes are so heavy that they may hop rather than move in bands, which the calculation assumes.", "The bands are r²SCAN's, corrected by a fit to HSE06's own levels at 63 k-points. Near the edges the fit misses a point that is left out of it by about 4 meV, on average.", "The bands have a gap of 4.68 eV, against a gap of 3.12 eV in r²SCAN with spin–orbit coupling. HSE06 places f bands only roughly, so these results would be unreliable if the narrow f bands of La lay near a band edge, which this calculation doesn't tell.", "Within 0.3 eV of their top, the valence bands have maxima at Z (one valley), at Γ (one valley, 0.18 eV lower) and at Z (one valley, 0.25 eV lower). Valleys with a barrier of under 15 meV between them count as one.", "The highest power factor is sought among the dopings of 10¹⁷ to 10²¹ per cm³ that give the coefficient the carriers' own sign, and leave the Fermi level within 0.5 eV of the gap. At 300, 600 and 900 K it is still rising at one of those limits."]}, "run_times": {"this_property": ["r²SCAN+SOC single point with band energies, 4 runs (6 atoms, 96 k-points): from 6 s (bands at 15 k-points) to 10 s (bands at 16 k-points) on 4 vCPUs (AMD EPYC), summing to 35 s.", "Gaussian-process model of a hybrid's correction to the bands, 3 runs: 1 to 2 s each on 4 vCPUs (Intel Xeon), summing to 4 s.", "HSE06+SOC single point with band energies, 2 runs (6 atoms, 64 k-points, light settings): 39 s (bands at 28 k-points) and 66 s (bands at 20 k-points) on 16 vCPUs.", "BoltzTraP2, band interpolation and Boltzmann transport (6 atoms, 6 bands, 82 irreducible k-points): 5 s on 4 vCPUs (Intel Xeon).", "BoltzTraP2, band interpolation and search for valleys (6 atoms, 6 bands, 82 irreducible k-points): 2 s on 4 vCPUs (Intel Xeon).", "Together these used 31 vCPU-minutes."]}}